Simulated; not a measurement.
{"material": "amorphous Zr₅₃La₂₆Ti₁₂Si₉ oxide", "nominal_atomic_percent": {"La": 9.06, "O": 65.16, "Si": 3.14, "Ti": 4.18, "Zr": 18.47}, "how_its_cells_were_made": "The learned potential PET-MAD-S 1.6 cooled 6 melts of about 100 atoms (starting temperature 3800 to 4400 K) at 83 to 98 K/ps, with its pressure corrected to DFT's, to 45% of their starting temperature, and then to 300 K in a few ps. VASP, in r²SCAN+rVV10 without spin, then relaxed each glass's atoms and volume at 0 K. Springs kept the hot anions from pairing. So fast a quench leaves more disorder than a real glass has, and the composition may really crystallise or unmix.", "cells": 6, "density": {"method": "The volume that VASP's r²SCAN+rVV10 gave after the learned potential's quench.", "known_error": "It was 4% from the measured density (root mean square) in 45 oxide glasses and dense films.", "g_per_cm3": 5.32}, "thermal_conductivity": {"method": "Calculated by the harmonic theory of Allen and Feldman, in r²SCAN+rVV10 without spin, by our plane-wave PAW DFT code. That relaxed each cell's atoms again at its volume, to 0.003 eV/Å, and found its force constants by perturbation theory, at 500 eV and Γ. They were interpolated to 4×4×4 wavevectors, with the long-ranged forces of the Born charges. A mode's diffusivity sums its couplings to the others by the heat flux, and we gave that sum's delta function a Gaussian's standard deviation of 1 to 1.2 meV, which is four spacings of the lower half of the modes. The modes have Bose–Einstein statistics, and the structure is frozen at every temperature. Anharmonicity, the long free paths of sound waves, any electrons' heat and a film's interfaces are left out.", "known_error": "It usually reads low, and it failed its check on films. For about 55 bulk oxide glasses at room temperature, it gave a median 0.8 of the measured value, and 0.65 to 1.1 for eight in ten. About a quarter of those were measured as diffusivities, which we multiplied by our own heat capacities. For 19 oxide and nitride films the median was 0.8 too, but that range was 0.5 to 1.6, and it predicted the changes between one laboratory's films no better than assuming none. In–Zn and In–Ga–Zn oxides read 0.45 to 0.75, and no oxide of Hf or Zr could be checked. Other temperatures are nearly unchecked, and the cold values can be much lower still, as Si₃N₄'s was at 100 K.", "numerical_tests": "In tests on three to fourteen oxide cells each, other k-points, a higher cutoff or HSE06 moved the value at 300 K by under 2%. Twice the atoms moved Al₂O₃'s by 2%, and SiO₂'s by −1 ± 8%. VASP's force constants, with our own sum, agreed within 3% in two cells.", "at_300_k_w_per_m_k": 0.862, "its_standard_error_over_the_cells": 0.02, "by_cell_at_300_k_w_per_m_k": {"1": 0.863, "2": 0.923, "3": 0.886, "4": 0.792, "5": 0.82, "6": 0.886}, "thermal_diffusivity_at_300_k_mm2_per_s": 0.365, "by_temperature_w_per_m_k": {"100 K": 0.428, "150 K": 0.597, "200 K": 0.718, "250 K": 0.803, "300 K": 0.862, "400 K": 0.934, "500 K": 0.974, "600 K": 0.998}}, "minimum_thermal_conductivity": {"method": "Cahill and Pohl's formula, for comparison, with the speeds of sound from Voigt's averages of VASP's r²SCAN+rVV10 elastic constants. For those a learned potential proposed how the ions follow a strain.", "known_error": "For about 75 oxides and nitrides, the value at 300 K was a median 1.0 times the measured one, and 0.7 to 1.6 for eight in ten. Such cells' Young's moduli average about a fifth under the measured ones, so the speeds are probably a tenth low.", "longitudinal_and_transverse_speeds_km_per_s": [5.5, 2.84], "at_300_k_w_per_m_k": 0.97, "at_high_temperature_w_per_m_k": 1.1}, "thermodynamics": {"method": "Our harmonic sums over the same r²SCAN+rVV10 modes of our DFT code, at constant volume.", "known_error": "They weren't checked against measurements. They leave out anharmonicity, expansion, the glass transition and the configurational entropy.", "heat_capacity_j_per_g_k": {"100 K": 0.182, "150 K": 0.277, "200 K": 0.35, "250 K": 0.404, "300 K": 0.443, "400 K": 0.493, "500 K": 0.521, "600 K": 0.539}, "vibrational_entropy_at_300_k_j_per_k_and_mole_of_atoms": 19.8, "zero_point_energy_mev_per_atom": 68.3}, "vibrations": {"method": "Our sums over the same harmonic r²SCAN+rVV10 modes and Allen–Feldman diffusivities of our DFT code, with the cells pooled. A participation ratio is 1 where all atoms share a mode's energy equally.", "known_error": "They weren't checked against measurements. In four cells of various glasses, VASP's wavenumbers agreed within about 5 cm⁻¹ (root mean square). So small a cell describes the lowest band poorly, and overstates a localised mode's participation ratio.", "columns": ["per cent of the modes", "their mean diffusivity in mm²/s", "per cent of the conductivity at 300 K", "their mean participation ratio at Γ", "per cent of the infrared intensity at Γ, by the Born charges of every cell"], "by_wavenumber_per_cm": {"0 to 100": [8.5, 0.613, 18.7, 0.19, 1.4], "100 to 200": [18.2, 0.426, 26.9, 0.35, 7.0], "200 to 300": [17.9, 0.338, 19.4, 0.43, 16.0], "300 to 400": [15.3, 0.306, 13.5, 0.4, 25.2], "400 to 500": [13.8, 0.296, 10.2, 0.35, 21.1], "500 to 600": [11.2, 0.285, 6.7, 0.32, 13.1], "600 to 700": [6.2, 0.302, 3.2, 0.27, 5.4], "700 to 800": [4.3, 0.18, 1.1, 0.15, 3.7], "800 to 900": [2.4, 0.073, 0.2, 0.05, 3.0], "900 to 1000": [1.9, 0.076, 0.1, 0.05, 3.9], "1000 to 1100": [0.2, 0.038, 0.0, 0.03, 0.3]}}, "dielectric_response": {"method": "Perturbation theory in r²SCAN+rVV10 by our DFT code, on a shifted 2×2×2 mesh, with the ions' part from the harmonic modes at Γ. One soft mode can dominate that part in a cell, so these are medians over every cell.", "known_error": "These weren't themselves checked against measurements. In 356 oxide cells both constants were a median 2% above those of a method in VASP, whose static constant erred by about 25% against measured oxides. That one was 1.6 to 1.8 times too high for five of nine films with much La or Zr, and only 0.4 to 0.6 of the four highest measured constants, those of Nb₂O₅, SrTa₂O₆, LaLuO₃ and a bismuth borate.", "electronic_dielectric_constant": 4.36, "static_dielectric_constant": 23.7, "mean_born_charges_e": {"La": 4.32, "O": -2.48, "Si": 3.42, "Ti": 4.6, "Zr": 5.01}}, "run_times": ["r²SCAN+rVV10 relaxation, perturbation theory with a field and Allen–Feldman sums in our DFT code, 6 runs (98 to 103 atoms): 477 to 709 s each on 16 vCPUs (AMD EPYC)."]}